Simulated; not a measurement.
{"formula": "CuGaO2", "space_group": "I-42d", "property": "electric field gradients and quadrupole couplings", "method": {"name": "r²SCAN", "program": "dft", "known_error": "In our tests on 74 crystals, 83 quadrupole couplings of various elements lay typically 10% from the measured ones, and within 25% four times in five, though small ones can be far off."}, "notes": ["The gradients are for atoms at rest. Vzz is the tensor's principal value of largest size. A coupling is the size of eQVzz/h, for the isotope's tabulated quadrupole moment Q (Stone, IAEA, INDC(NDS)-0833, 2021).", "The remaining notes are on the crystal's structure and ground state.", "r²SCAN binds monovalent Cu in oxides too weakly against divalent Cu and the metal, by about 0.1 eV for each Cu atom in our test against measurement. So it makes Cu₂O unstable against CuO and Cu, though the real one is stable.", "r²SCAN puts Cu's and Ag's filled d levels too high, so such a compound's gap is typically 0.8 to 1.5 eV too narrow, and can close."], "caution": "Some of these results are doubtful; see the notes after them.", "structure": {"cell": {"a": 4.644, "c": 8.699}, "sites": [["Cu", "4a", 0, 0, 0], ["Ga", "4b", 0, 0, 0.5], ["O", "8d", 0.2946, 0.25, 0.125]], "relaxed_in": "r²SCAN", "starting_structure": "a calculated one from the Open Quantum Materials Database"}, "values": {"sites": {"Cu": {"Vzz_1e21_V_per_m2": 1.52, "asymmetry": 0.0, "Vzz_axis": "along c", "isotope": "63Cu", "quadrupole_coupling_size_MHz": 8.07, "highest_NQR_line_MHz": 4.03}, "Ga": {"Vzz_1e21_V_per_m2": -1.33, "asymmetry": 0.0, "isotope": "69Ga", "quadrupole_coupling_size_MHz": 5.48, "highest_NQR_line_MHz": 2.74}, "O": {"Vzz_1e21_V_per_m2": 4.31, "asymmetry": 0.95, "isotope": "17O", "quadrupole_coupling_size_MHz": 2.67, "highest_NQR_line_MHz": 0.711}}}, "ground_state": {"method": "r²SCAN", "program": "dft", "energy_above_hull_meV_per_atom": 176, "magnetic_order": "none"}, "notes_on_the_results": {"notes": ["By Löwdin's projections, Cu's d orbitals hold 9.83 electrons, and dxy + dx²−y² − (dxz + dyz)/2 − dz² is −0.03, with z along the axis of Vzz. These counts move charge from anions to cations, so they compare only between sites with like neighbours, and to about 0.03 electron. A positive imbalance makes Vzz more positive, but uneven p orbitals, which aren't counted, often outweigh it.", "At Ga and O, a coarser mesh of k-points may change the gradient by up to a quarter, or by 0.04 × 10²¹ V/m² where it is small.", "Where the asymmetry is near 1, Vzz's sign and axis say little.", "The remaining notes are on the crystal's structure and ground state.", "The crystal lies 176 meV per atom above another structure of this formula, one from the Materials Project in space group R-3m."]}, "run_times": {"this_property": ["r²SCAN single point with electric field gradients (8 atoms, 4,500 k-points): 17 s on 16 vCPUs (AMD EPYC).", "r²SCAN single point with electric field gradients (8 atoms, 2,025 k-points): 28 s on 4 vCPUs (AMD EPYC).", "r²SCAN single point (8 atoms, 972 k-points): 21 s on 4 vCPUs (AMD EPYC).", "Together these used 7.8 vCPU-minutes."]}}